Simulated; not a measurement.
{"title": "Mg dissolved in NbC", "series": ["Guests in NbC, between the sites", "Guests in NbC, on the Nb site", "Mg in conducting carbides, between the sites", "Mg in conducting carbides, on a metal's site"], "method": "Plane-wave PAW DFT in our DFT code, in a neutral periodic cell of the ideal crystal, of fixed size, at 0 K, with no zero-point energy or spin–orbit coupling. The learned potential PET-OMat-S 1.0 proposed starting structures, and gives none of the values. r²SCAN relaxed them with quicker settings: a 2×2×2 k-mesh, a smearing of 0.2 eV, coarser grids, larger cores for a host's late metals, and plane waves that fade out around 390 eV. r²SCAN's energies are single points at those structures, on a 5×5×5 mesh (interpolated from a coarser one) with that cutoff at 390 eV and a search for lower electronic and magnetic states, and are extrapolated from a smearing of 0.1 eV to none. PBEsol, RPBE and optB86b-vdW gave single points on the coarse mesh, with spin only where r²SCAN has moments and with those structures stretched to each one's own lattice, and take r²SCAN's correction for the mesh.", "definitions": "A solution energy is that of putting one guest atom in the crystal, and is positive where that costs energy. The guest comes from hexagonal close-packed Mg. A removed host atom goes to a reservoir at either of two limits. Each is where the host meets that pure element (body-centred cubic Nb; diamond) or, if that comes first, where the other element's vacancies cost nothing. Each method has its own limits, which are named as in r²SCAN. These are outer bounds, which ignore antisites, the host's other compounds and any that the guest would form. A relaxation volume is by how much the defect would swell a free crystal, from the cell's pressure. The strain energy is roughly what that swelling would take off the solution energy, and hasn't been taken off. A route's highest saddle includes the making of any vacancy, and so is its activation energy in equilibrium, along its easiest direction. Routes and sites that aren't listed aren't compared, and may be lower.", "known_errors": "These solution energies haven't been checked against measurements. Interstitials' barriers in compounds haven't been checked against measurements. In compounds, activation energies were on average 51% off the measured ones, and 9 of 10 were too high. That misses our mark for the values. In tests, a final mesh 1.6 times as dense moved 9 solution energies by 0.03 eV on average (0.9% of their size, and 0.06 eV at most). Cells of twice the size moved 15 solution energies by 0.05 eV on average (1.4% of their size, and 0.19 eV at most). VASP in our DFT code's place moved 9 solution energies by 0.01 eV on average (0.3% of their size, and 0.03 eV at most).", "doubts": ["Some of these results are doubtful; see the notes after them."], "host": {"name": "NbC", "structure": "rock salt", "space_group": "Fm-3m (225)", "r²SCAN lattice constants, Å": [4.482, 4.482, 4.482], "r²SCAN bulk modulus, GPa": 311, "supercell": "128 sites, at least 12.68 Å from their images", "formation energy, eV per atom": {"r²SCAN": -0.69, "PBEsol": -0.63, "RPBE": -0.61, "optB86b-vdW": -0.65}, "r²SCAN mean Bader charges, e": {"Nb": 1.85, "C": -1.85}, "r²SCAN chemical potentials, in eV from the pure elements'": {"Nb-rich (where C vacancies cost nothing)": {"Nb": -1.32, "C": -0.06}, "C-rich": {"Nb": -1.38, "C": 0.0}}}, "sites": {"on the Nb site": {"solution energy, eV": {"against pure Nb": {"r²SCAN": 1.65, "PBEsol": 2.05, "RPBE": 1.81, "optB86b-vdW": 1.83}, "Nb-rich (where C vacancies cost nothing)": {"r²SCAN": 0.33, "optB86b-vdW": 0.65}, "C-rich": {"r²SCAN": 0.27, "optB86b-vdW": 0.53}}, "agreement": "r²SCAN, PBEsol, RPBE and optB86b-vdW put its value against pure Nb from 1.65 to 2.05 eV, a spread of 24% of r²SCAN's value.", "in r²SCAN": {"guest's nearest atoms' distances, Å": {"C": [2.26, 2.26, 2.26, 2.28, 2.28, 2.28]}, "guest's Bader charge, e": 1.7, "guest's Bader volume, Å³": 4.6, "guest's moment, μB": 0.0, "relaxation volume, Å³": -0.4, "those distances in the perfect crystal, Å": {"C": [2.24, 2.24, 2.24, 2.24, 2.24, 2.24]}, "guest's distance from the site, Å": 0.02, "largest move of a host atom, Å": 0.04, "strain energy of the fixed cell, eV": 0.0, "atoms around the guest (x y z from it, Å)": "C 0.01 0.01 -2.26; C 0.01 -2.26 0.01; C -2.26 0.01 0.01; C 0.01 0.01 2.28; C 0.01 2.28 0.01; C 2.28 0.01 0.01; Nb 2.22 2.22 0.03; Nb 2.22 0.03 2.22; Nb 0.02 -2.22 -2.22; Nb 0.03 2.22 2.23; Nb -2.23 0.02 -2.23; Nb -2.23 -2.23 0.02; Nb 0.00 2.25 -2.21; Nb -2.21 2.25 0.00; Nb -2.21 0.00 2.25; Nb 0.00 -2.21 2.25; Nb 2.25 0.00 -2.21; Nb 2.25 -2.21 0.00"}}, "added, as an interstitial": {"solution energy, eV": {"r²SCAN": 8.39, "PBEsol": 8.8, "RPBE": 8.53, "optB86b-vdW": 8.49}, "agreement": "r²SCAN, PBEsol, RPBE and optB86b-vdW put it from 8.39 to 8.80 eV, a spread of 5% of r²SCAN's value.", "in r²SCAN": {"form": "The guest lies off the sites, 1.92 Å from the nearest.", "guest's nearest atoms' distances, Å": {"C": [2.01, 2.02, 2.02, 2.02], "Nb": [2.34, 2.34, 2.34, 2.35]}, "guest's Bader charge, e": 1.56, "guest's Bader volume, Å³": 3.8, "guest's moment, μB": 0.0, "relaxation volume, Å³": 18.3, "atoms around the guest (x y z from it, Å)": "C -1.16 -1.16 -1.16; C 1.17 -1.16 1.17; C 1.17 1.17 -1.16; C -1.16 1.17 1.17; Nb -1.34 1.37 -1.34; Nb 1.37 -1.35 -1.34; Nb -1.34 -1.35 1.37; Nb 1.35 1.35 1.35", "strain energy of the fixed cell, eV": 0.23}}}, "compared": {"Nb-rich (where C vacancies cost nothing)": {"lowest of these sites": {"r²SCAN": "Nb site", "optB86b-vdW": "Nb site"}, "each route's highest saddle over the guest on its lowest site, eV": {"as an interstitial": {"r²SCAN": 9.66, "optB86b-vdW": 9.41}, "by Nb vacancies": {"r²SCAN": 8.15, "optB86b-vdW": 8.68}}, "lowest of these routes": {"r²SCAN": "by Nb vacancies", "optB86b-vdW": "by Nb vacancies"}}, "C-rich": {"lowest of these sites": {"r²SCAN": "Nb site", "optB86b-vdW": "Nb site"}, "each route's highest saddle over the guest on its lowest site, eV": {"as an interstitial": {"r²SCAN": 9.72, "optB86b-vdW": 9.54}, "by Nb vacancies": {"r²SCAN": 8.08, "optB86b-vdW": 8.55}}, "lowest of these routes": {"r²SCAN": "by Nb vacancies", "optB86b-vdW": "by Nb vacancies"}}}, "notes_on_the_results": {"doubts": ["In PBEsol and RPBE, unlike r²SCAN, this ideal crystal would gain by forming vacancies or its elements at any chemical potentials, so they have no values at the limits. In PBEsol that may come only from a slight distortion of the perfect supercell.", "The route as an interstitial has doubts, which its own record lists.", "The route by Nb vacancies has doubts, which its own record lists."]}, "run_times": ["r²SCAN relaxation of the perfect supercell, in our DFT code (128 atoms): 99 s on 16 vCPUs (AMD EPYC).", "r²SCAN single points at the full cutoff, on the fine mesh with a search for lower electronic states, and on the coarse mesh, in our DFT code (128 atoms): 658 s on 16 vCPUs (AMD EPYC).", "single points in PBEsol, RPBE, optB86b-vdW, in our DFT code (128 atoms): 96 s on 8 vCPUs (AMD EPYC).", "relaxations of a reference crystal or molecule in each functional, in our DFT code, 8 runs (1 to 8 atoms): 4 to 13 s each on 8 vCPUs (AMD EPYC).", "a search for single sites' forms with the learned potential PET-OMat-S 1.0, which only proposes structures (128 atoms): 63 s on 4 vCPUs (AMD EPYC).", "r²SCAN relaxations of one site, in our DFT code (128 atoms): 206 s on 8 vCPUs (AMD EPYC 9755).", "r²SCAN single points at the full cutoff, on the fine mesh with a search for lower electronic states, and on the coarse mesh, in our DFT code, 3 runs (128 to 129 atoms): 26 to 35 s each on one H100.", "single points in PBEsol, RPBE, optB86b-vdW, in our DFT code, 2 runs (128 to 129 atoms): 10 to 16 s each on one H100.", "a search for forms and paths with the learned potential PET-OMat-S 1.0, which only proposes structures (129 atoms): 469 s on 8 vCPUs (Intel Xeon).", "a stretch of the search for the lowest path, which is many r²SCAN relaxations and elastic bands, in our DFT code (129 atoms): 67 s on one H100."]}